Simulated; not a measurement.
{"formula": "Ca2Ru2Ga2C", "space_group": "C2/m", "property": "Bader charges", "method": {"name": "r²SCAN, with Bader's analysis of the density", "program": "our DFT code", "known_error": "In our tests on over 100 crystals, our DFT code's and VASP's mean charges of an element differed by 0.01 e in the median, and by about 0.3 e at most, in perchlorates, where our DFT code's match a calculation with all the electrons."}, "notes": ["A Bader charge is not an oxidation state: in a salt it's usually smaller, and in an alloy it also counts how the atoms share the space.", "Our own script averages the atoms' charges, and gives any maximum of the density on a bond between two like atoms of a non-metal or metalloid to those atoms.", "Electrons between the atoms, as in an electride, count as an atom's unless the density has a maximum there."], "structure": {"cell": {"a": 11.111, "b": 4.148, "c": 7.277, "beta": 129.81}, "sites": [["Ca", "4i", 0.4351, 0, 0.7045], ["Ru", "4i", 0.196, 0, 0.0865], ["Ga", "4i", 0.156, 0, 0.7066], ["C", "2a", 0, 0, 0]], "relaxed_in": "r²SCAN", "starting_structure": "a calculated one from the Alexandria database"}, "values": {"mean_charges_e": {"Ca": 1.42, "Ru": -0.53, "Ga": -0.37, "C": -1.04}, "mean_basin_volumes_Å3": {"Ca": 13.8, "Ru": 21.8, "Ga": 21.7, "C": 14.2}}, "ground_state": {"method": "r²SCAN", "program": "our DFT code", "energy_above_hull_meV_per_atom": 0, "magnetic_order": "none"}, "run_times": {"this_property": ["Our DFT code, r²SCAN single point with Bader charges (7 atoms, 720 k-points): 13 s on 16 vCPUs (AMD EPYC)."]}}